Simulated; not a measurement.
{"material": "amorphous SiO₂/largely crystalline HfO₂ with an oxide layer of 50% Lu and 50% Pa", "family": "dipole layers between amorphous silica and largely crystalline hafnia", "design": {"dopant": "Lu", "codopant": "Pa", "share": 50}, "added_cations_1e14_per_cm2": {"Lu": 3.63, "Pa": 3.63}, "method": "Learned potentials made this structure. NEP89 quenched the two films, and PET-MAD relaxed them, and then, with every mass set to 25 u, melted the middle of the stack at 5000 K, held it at 3200 K for 4.5 ps, cooled it to 1400 K in 9 ps and then to 100 K, and relaxed it. r²SCAN at 500 eV (PAW, Γ point, dipole correction) then relaxed it for up to 12 steps, towards 0.12 eV/Å. Atoms tagged 0 stayed where the potentials put them, and those tagged 2 moved as one body. The undoped stacks' and crystalline oxides' values were calculated beforehand in the DFT code, with the same PAW files. A threshold shift is the vacuum step of a blank, which is the same stack with a layer of HfO₂, less this stack's.", "check_against_measurements": "This method missed its check: for six elements, differences between mean shifts were 0.32 V off, where 0.25 was allowed and predicting no change gives 0.44. That supports a large change's direction, and not its size. The other quantities are unchecked. No measured shift was compared for Lu. No measured shift was compared for Pa.", "limits": "There is no silicon channel, gate metal or fixed charge, and the layer was put at the interface by hand. The potentials have no explicit long-range electrostatics. PET-MAD's energies favour large dipoles more than r²SCAN's do, so it probably exaggerates differences between layers. The slab's free faces can set its gap. The melt's height is fixed by an assumed volume for each oxide, which the added thickness mostly repeats.", "note": "This is one small glass. Its step scatters from glass to glass by 0.6 to 1.2 V, depending on the layer, so only the mean of many is a prediction. A state's shares are as the DFT code divides it among the atoms, and another division would give other shares.", "zero_of_the_shifts": "The blank only adds HfO₂ to HfO₂, which should shift nothing, yet its vacuum step lies 0.26 ± 0.05 V from that of the stack with no layer, for an unknown cause. So the zero of these shifts is unsure by about that much, and those from the blank were mostly more negative than the measured ones.", "threshold_shift_of_all_cells_V": {"mean": 0.011, "standard_error": 0.061, "cells": 128, "mean_from_the_stack_with_no_layer": 0.276}, "r2SCAN": {"vacuum_step_hafnia_less_silica_eV": -0.99, "slab_gap_eV": 3.082, "highest_filled_state_shares": {"O": 0.92, "Si": 0.0, "Hf": 0.03, "Lu": 0.04, "Pa": 0.01}, "lowest_empty_state_shares": {"O": 0.12, "Si": 0.0, "Hf": 0.01, "Lu": 0.0, "Pa": 0.87}, "threshold_shift_V": -0.433, "largest_force_left_eV_per_angstrom": 0.081, "dopants": {"Lu": {"effective_coordination_number": 5.41, "oxygen_bond_angstrom": 2.215, "share_of_its_oxygens_on_Si": 0.41, "share_of_its_oxygens_on_Hf": 0.53}, "Pa": {"effective_coordination_number": 5.38, "oxygen_bond_angstrom": 2.181, "share_of_its_oxygens_on_Si": 0.33, "share_of_its_oxygens_on_Hf": 0.56}}, "Si_O_Si_bridges": 42, "oxygens_on_one_Si": 12, "O_O_bonds": 0}, "structure_from_the_learned_potentials": {"cell_angstrom": [10.5, 10.5, 29.0], "elements": "O O Si O O O O O O Si Si O Si Si Si O O O Si O O O Si O O O Si Si O O Si O O O Si O Si O O Si O O O O O Si O Si O Si Si O O Si Si Si O O O O O Si O O O O Si Si O O O O Hf Hf O Hf O O Hf O Hf O O Hf Hf O Hf O Hf O O O O O O Hf O O O O O Hf O Hf O O Hf Hf O O Hf O O O O O O O O O Hf O O O O Hf O O Hf Hf Hf O O Hf O Hf Hf O O O O O Hf O O O O O O Lu Lu Pa O O O Pa O O Lu Pa O O Lu O Pa O O O", "tags": "100001000111110101000100000111101001000111011101100111001001000100101010111212121111222121222211111122111121212122212122121122121111222222221122111111111111111111111111", "positions_angstrom": [[5.598, 4.474, 10.054], [2.27, 1.735, 8.225], [4.449, 5.534, 6.027], [8.019, 7.15, 5.034], [8.524, 3.012, 6.259], [9.799, 5.529, 10.05], [5.318, 6.712, 5.286], [0.569, 9.319, 8.475], [6.514, 10.289, 7.525], [2.938, 1.615, 9.684], [0.44, 8.075, 11.985], [5.643, 8.903, 9.464], [2.63, 10.271, 11.894], [9.626, 2.058, 13.947], [6.81, 8.898, 8.342], [9.05, 9.69, 14.809], [5.598, 1.404, 5.662], [8.315, 9.026, 8.968], [6.651, 0.181, 5.927], [6.735, 7.722, 7.232], [9.37, 0.597, 7.678], [4.48, 5.012, 18.247], [8.494, 4.187, 7.372], [1.124, 5.967, 8.15], [9.398, 8.479, 6.725], [2.342, 7.92, 7.003], [1.857, 1.486, 6.637], [9.509, 3.921, 10.018], [4.468, 0.986, 9.78], [0.689, 6.728, 12.821], [8.704, 9.87, 13.196], [7.057, 4.287, 8.072], [2.948, 3.09, 10.309], [2.818, 5.676, 5.933], [5.484, 4.293, 8.417], [9.068, 0.933, 12.894], [4.62, 2.615, 6.16], [8.17, 0.663, 5.49], [8.886, 5.684, 6.955], [4.353, 9.856, 9.731], [7.146, 9.533, 12.9], [7.407, 5.679, 12.035], [1.88, 10.378, 6.405], [3.861, 9.358, 11.206], [0.304, 3.261, 10.772], [0.752, 6.191, 9.749], [4.791, 5.529, 7.622], [1.797, 3.841, 11.154], [5.109, 2.398, 14.775], [1.972, 9.331, 7.638], [1.638, 6.504, 6.684], [8.051, 3.601, 10.671], [0.648, 1.642, 14.388], [6.709, 4.38, 11.3], [9.27, 1.555, 6.355], [6.573, 7.714, 5.612], [0.671, 7.673, 10.393], [0.367, 1.914, 6.078], [4.869, 4.063, 5.427], [2.785, 0.444, 15.75], [4.868, 2.918, 7.761], [9.285, 6.987, 6.073], [3.149, 9.836, 8.63], [5.908, 3.666, 12.548], [9.59, 3.572, 8.4], [6.321, 9.27, 5.14], [5.677, 3.806, 14.191], [9.541, 9.507, 7.981], [2.026, 0.689, 10.683], [3.066, 2.214, 5.84], [1.882, 5.4, 10.64], [0.346, 6.641, 5.682], [3.791, 7.031, 18.943], [8.313, 0.145, 19.42], [1.01, 10.36, 18.324], [2.991, 0.784, 22.428], [9.979, 6.006, 20.284], [8.241, 9.876, 21.95], [4.605, 10.432, 19.566], [6.49, 7.471, 23.963], [3.54, 8.976, 15.961], [3.094, 5.663, 20.346], [9.337, 8.754, 19.762], [4.46, 3.756, 19.8], [9.991, 6.032, 22.44], [2.987, 4.658, 23.913], [8.244, 3.367, 23.536], [0.506, 2.095, 17.346], [4.742, 8.619, 23.534], [6.972, 7.602, 17.818], [1.242, 7.148, 22.147], [4.74, 1.902, 22.143], [4.741, 7.15, 22.145], [2.989, 9.908, 23.896], [10.126, 0.735, 20.308], [8.385, 6.943, 19.166], [9.471, 3.576, 13.378], [8.833, 1.955, 15.39], [6.304, 3.238, 20.305], [10.324, 3.447, 19.548], [9.989, 7.47, 23.962], [2.991, 6.031, 22.44], [4.818, 8.451, 19.654], [1.106, 1.794, 19.255], [8.239, 2.135, 18.693], [4.656, 6.696, 12.272], [6.49, 6.034, 22.437], [3.364, 5.057, 16.41], [9.995, 2.217, 23.956], [4.468, 4.907, 14.593], [8.241, 8.622, 23.534], [4.414, 10.082, 17.596], [8.246, 4.626, 21.957], [1.245, 1.902, 22.138], [1.236, 9.873, 21.949], [6.507, 0.369, 20.203], [6.493, 9.914, 23.906], [8.27, 10.093, 17.526], [4.746, 9.874, 21.95], [9.996, 4.66, 23.914], [0.819, 9.234, 19.911], [2.991, 2.214, 23.963], [1.971, 5.77, 15.179], [3.038, 3.136, 16.298], [4.736, 4.624, 21.957], [4.74, 3.367, 23.538], [1.577, 5.49, 17.781], [6.491, 4.66, 23.908], [1.185, 4.997, 19.707], [8.027, 3.96, 20.024], [0.533, 6.76, 16.3], [2.415, 3.267, 19.697], [8.24, 7.15, 22.145], [9.993, 0.782, 22.43], [6.491, 2.22, 23.959], [1.241, 8.617, 23.534], [6.491, 0.785, 22.431], [2.993, 7.468, 23.966], [9.99, 9.912, 23.905], [8.242, 1.901, 22.143], [9.893, 4.773, 15.879], [2.732, 0.496, 20.253], [1.244, 3.366, 23.536], [1.241, 4.622, 21.954], [3.767, 7.196, 16.943], [5.594, 9.169, 15.284], [7.093, 4.296, 14.866], [9.504, 8.771, 12.286], [8.333, 4.924, 18.276], [4.451, 1.566, 16.681], [2.71, 2.261, 14.198], [7.76, 8.47, 16.162], [4.583, 1.995, 18.751], [9.536, 7.092, 14.953], [3.281, 0.645, 13.028], [8.65, 5.518, 13.875], [2.225, 3.866, 12.714], [9.545, 7.33, 17.519], [0.638, 0.163, 16.139], [5.504, 8.172, 13.256], [7.048, 7.067, 14.527], [1.979, 7.812, 19.324], [2.743, 6.072, 13.206], [1.427, 8.578, 16.1], [9.159, 3.272, 17.05], [3.519, 8.012, 14.176], [1.522, 9.218, 12.38], [6.982, 5.888, 20.259]]}, "structure_after_r2SCAN": {"cell_angstrom": [10.5, 10.5, 29.0], "elements": "O O Si O O O O O O Si Si O Si Si Si O O O Si O O O Si O O O Si Si O O Si O O O Si O Si O O Si O O O O O Si O Si O Si Si O O Si Si Si O O O O O Si O O O O Si Si O O O O Hf Hf O Hf O O Hf O Hf O O Hf Hf O Hf O Hf O O O O O O Hf O O O O O Hf O Hf O O Hf Hf O O Hf O O O O O O O O O Hf O O O O Hf O O Hf Hf Hf O O Hf O Hf Hf O O O O O Hf O O O O O O Lu Lu Pa O O O Pa O O Lu Pa O O Lu O Pa O O O", "tags": "100001000111110101000100000111101001000111011101100111001001000100101010111212121111222121222211111122111121212122212122121122121111222222221122111111111111111111111111", "positions_angstrom": [[5.531, 4.42, 10.041], [2.27, 1.735, 8.225], [4.449, 5.534, 6.027], [8.019, 7.15, 5.034], [8.524, 3.012, 6.259], [9.742, 5.495, 10.039], [5.318, 6.712, 5.286], [0.569, 9.319, 8.475], [6.514, 10.289, 7.525], [2.93, 1.591, 9.679], [0.272, 8.088, 11.858], [5.639, 8.898, 9.465], [2.53, 10.213, 11.834], [9.381, 2.028, 13.636], [6.81, 8.898, 8.342], [8.935, 9.712, 14.594], [5.598, 1.404, 5.662], [8.314, 9.024, 8.964], [6.651, 0.181, 5.927], [6.735, 7.722, 7.232], [9.37, 0.597, 7.678], [4.025, 4.917, 18.074], [8.494, 4.187, 7.372], [1.124, 5.967, 8.15], [9.398, 8.479, 6.725], [2.342, 7.92, 7.003], [1.857, 1.486, 6.637], [9.446, 3.884, 10.008], [4.456, 0.96, 9.821], [0.442, 6.727, 12.688], [8.512, 9.85, 12.998], [7.057, 4.287, 8.072], [2.922, 3.074, 10.292], [2.818, 5.676, 5.933], [5.484, 4.293, 8.417], [8.776, 0.915, 12.601], [4.62, 2.615, 6.16], [8.17, 0.663, 5.49], [8.886, 5.684, 6.955], [4.341, 9.834, 9.73], [6.968, 9.406, 12.805], [7.31, 5.667, 11.888], [1.88, 10.378, 6.405], [3.772, 9.283, 11.164], [0.25, 3.204, 10.723], [0.688, 6.165, 9.719], [4.791, 5.529, 7.622], [1.728, 3.797, 11.088], [4.98, 2.329, 14.761], [1.972, 9.331, 7.638], [1.638, 6.504, 6.684], [7.977, 3.534, 10.61], [0.403, 1.582, 14.022], [6.642, 4.312, 11.259], [9.27, 1.555, 6.355], [6.573, 7.714, 5.612], [0.604, 7.661, 10.298], [0.367, 1.914, 6.078], [4.869, 4.063, 5.427], [2.422, 0.388, 15.55], [4.868, 2.918, 7.761], [9.285, 6.987, 6.073], [3.149, 9.836, 8.63], [5.892, 3.624, 12.556], [9.59, 3.572, 8.4], [6.321, 9.27, 5.14], [5.557, 3.728, 14.188], [9.541, 9.507, 7.981], [1.974, 0.668, 10.634], [3.066, 2.214, 5.84], [1.811, 5.375, 10.627], [0.346, 6.641, 5.682], [3.304, 6.944, 18.727], [7.769, 0.113, 19.113], [0.416, 10.329, 18.0], [2.409, 0.704, 22.142], [9.442, 5.931, 20.0], [7.659, 9.795, 21.664], [4.064, 10.285, 19.363], [5.908, 7.39, 23.677], [3.178, 8.902, 15.749], [2.519, 5.598, 20.094], [8.802, 8.727, 19.465], [3.908, 3.644, 19.603], [9.408, 5.951, 22.154], [2.405, 4.577, 23.627], [7.662, 3.286, 23.25], [-0.008, 2.109, 17.035], [4.16, 8.538, 23.248], [6.575, 7.564, 17.497], [0.66, 7.067, 21.861], [4.157, 1.822, 21.857], [4.159, 7.069, 21.859], [2.407, 9.827, 23.61], [9.558, 0.701, 20.013], [7.9, 6.899, 18.868], [9.216, 3.566, 13.133], [8.613, 1.886, 15.085], [5.775, 3.169, 20.049], [9.764, 3.379, 19.256], [9.407, 7.389, 23.676], [2.409, 5.95, 22.154], [4.396, 8.325, 19.412], [0.535, 1.745, 18.941], [7.685, 2.121, 18.346], [4.46, 6.55, 12.153], [5.908, 5.954, 22.151], [3.085, 4.989, 16.191], [9.413, 2.137, 23.67], [4.347, 4.834, 14.55], [7.659, 8.541, 23.249], [4.002, 9.967, 17.38], [7.664, 4.546, 21.671], [0.663, 1.821, 21.852], [0.654, 9.793, 21.663], [5.964, 0.288, 19.922], [5.911, 9.833, 23.62], [7.739, 10.078, 17.222], [4.164, 9.794, 21.664], [9.414, 4.579, 23.628], [0.319, 9.225, 19.613], [2.409, 2.134, 23.677], [1.682, 5.719, 14.989], [2.698, 3.077, 16.074], [4.154, 4.543, 21.671], [4.158, 3.286, 23.252], [1.176, 5.499, 17.597], [5.909, 4.58, 23.622], [0.642, 4.895, 19.454], [7.479, 3.92, 19.718], [0.233, 6.715, 16.12], [1.86, 3.178, 19.449], [7.657, 7.07, 21.86], [9.411, 0.702, 22.144], [5.909, 2.14, 23.673], [0.659, 8.537, 23.248], [5.909, 0.704, 22.145], [2.411, 7.387, 23.68], [9.408, 9.831, 23.619], [7.66, 1.821, 21.857], [9.545, 4.806, 15.644], [2.116, 0.348, 19.954], [0.662, 3.286, 23.25], [0.659, 4.542, 21.669], [3.378, 7.128, 16.738], [5.328, 9.018, 15.09], [6.979, 4.185, 14.909], [9.347, 8.818, 12.044], [7.858, 4.87, 17.949], [4.06, 1.479, 16.553], [2.447, 2.178, 14.05], [7.469, 8.428, 15.892], [4.018, 1.865, 18.608], [9.27, 7.141, 14.716], [3.21, 0.567, 12.964], [8.462, 5.512, 13.744], [2.084, 3.832, 12.655], [9.145, 7.317, 17.246], [0.242, 0.133, 15.828], [5.255, 8.071, 13.096], [6.78, 6.938, 14.328], [1.554, 7.872, 19.052], [2.491, 6.046, 13.034], [1.108, 8.532, 15.878], [8.628, 3.249, 16.711], [3.257, 7.95, 13.948], [1.372, 9.204, 12.285], [6.476, 5.821, 19.936]]}, "run_times": ["melt and quench of 2 cells with the learned potential PET-MAD, 64 runs (168 atoms): 2,762 to 5,632 s each on 4 vCPUs (AMD EPYC, Intel Xeon).", "r²SCAN relaxation, 128 runs (168 atoms): 359 to 2,607 s each on 16 vCPUs (AMD EPYC, Intel Xeon).", "HSE06 single point, 4 runs (168 atoms): 468 to 1,078 s each on 16 vCPUs (AMD EPYC, Intel Xeon)."]}